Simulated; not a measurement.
{"title": "The binding of In–Pt pairs in Ag", "host": {"structure": "face-centred cubic", "space_group": "Fm-3m (225)", "sites_in_the_supercell": 108, "its_shortest_side_Å": 12.3}, "method": "Plane-wave PAW DFT in VASP 6.6.1, at 0 K and with no zero-point energy, in one periodic supercell of the ideal crystal. The learned potential PET-MAD proposed starts, and r²SCAN relaxed them. PBEsol and RPBE are single points on those structures, scaled to each one's own volume, and might themselves prefer others. All three share r²SCAN's corrections for a denser k-mesh and for elastic images. Relaxations were at a fixed lattice, at 420 eV on a 2×2×2 shifted mesh. The pairs' began shaken, and any symmetry that they nearly ended with was then made exact. The guests' values are from final single points at 500 eV, on a 4×4×4 shifted mesh, with Gaussian smearing of 0.2 eV extrapolated to none. The denser mesh is 6×6×6 shifted, with r²SCAN's density held, so VASP warns of its stress and forces, which aren't used. The potential relaxed 15 placings of the pair, and r²SCAN 3 of those: the nearest few, and the potential's lowest. So a lower form, or a bound one further apart, can have been missed. No run with a guest had spin.", "definitions": "A binding energy is the total energy of the two lone guests' cells, less that of the pair's cell and the perfect one, so it's positive where they attract. It's corrected for each cell's elastic energy with its periodic images, by point dipoles in an anisotropic continuum, from r²SCAN's stresses and stiffness in all three methods. Each guest is on the site that r²SCAN found lowest for it alone, of those listed as tried, and may shift in a pair. Only the lowest place of each sort is given, and another, such as a second kind of void, can lie within 0.03 eV. The host lacks only the atoms that the guests replace. No further vacancy, antisite or third guest takes part, and nothing precipitates, though any of those may lie far lower. Spins are collinear, with no spin–orbit coupling. A relaxation volume is that by which the free crystal would swell, and a moment is that in the atom's own sphere. A guest's neighbours are the host's atoms up to 0.35 Å beyond its nearest. A lone guest's offset of under 0.1 Å from its site may only be left from a shaken start.", "lab_check": "Pairs of two substitutional guests narrowly missed one of our marks against measurements. For five first-neighbour pairs of In in Cu and Ag, measured by perturbed angular correlation (tabulated by Baumvol et al., Phys. Rev. B 22, 5115), r²SCAN's mean error is 0.032 eV, or 29% of their mean binding, where the mark was 30%. But its mean error in their differences is 78% of the mean difference, where the mark was 70%. The sign is right in those five, and in five of six others of In in Ag (measured by Sternik and Królas). The sixth, In–Mn, attracts in the lab, while r²SCAN finds next to no binding. No other host, and no non-metal guest, was checked.", "known_errors": "The cell's size is probably the largest error. Going from 108 to 256 atoms moved r²SCAN's binding energy of the closest pair by 0.004 eV (2%) for Al–Al in Cu and 0.005 (10%) for Cu–Cu in Al, but by 0.08 (48%) for Ti–O in Al, whose greatest fell by 0.06 (60%). So one of under about 0.1 eV may be the cell's, even where the methods agree. Relaxing at the coarser settings can leave 0.02 eV, which is 20% of a weak binding of 0.1 eV. In five cases, denser meshes moved r²SCAN's by up to 0.024 eV (at most 14% of a case's largest), and the other two methods', with the shared correction, by up to 0.04 (at most 42%). In two, a higher cutoff with harder datasets moved them by up to 0.008 eV (5%). Those tests moved a lone guest's relaxation volume by up to 1.3 Å³ (20%). A harder search with the same potential, from another seed, found no lower pair in 6 of 6 cases. All these tests were in Al or Cu, but for one of the self-consistent mesh in Mo. Halving the smearing moves a binding energy by 0.005 eV on average (5% of a weak one), and by up to 0.025. No second code has repeated these values.", "host's_volume_per_atom_Å³": {"r²SCAN": 17.31, "PBEsol": 16.64, "RPBE": 18.67}, "lone_guests_in_r²SCAN": {"In": {"site": "in place of Ag", "neighbours_Å": "12 Ag at 2.93", "off_its_site_Å": 0.0, "Bader_charge": 0.47, "relaxation_volume_Å³": 3.2, "principal_elastic_dipoles_eV": [2.1, 2.1, 2.1]}, "Pt": {"site": "in place of Ag", "neighbours_Å": "12 Ag at 2.88", "off_its_site_Å": 0.0, "Bader_charge": -0.52, "relaxation_volume_Å³": -3.6, "principal_elastic_dipoles_eV": [-2.3, -2.3, -2.3]}}, "pairs": [{"distance_Å": 2.78, "binding_energy_eV": {"r²SCAN": 0.124, "PBEsol": 0.113, "RPBE": 0.106}, "of_which_the_corrections_eV": {"for_images": -0.002, "to_the_densest_mesh": -0.045}, "r²SCAN": {"their_sites'_distance_Å": 2.9, "shared_neighbours": 4, "change_in_relaxation_volume_Å³": 0.3, "host's_largest_move_Å": 0.05, "In": {"neighbours_Å": "4 Ag at 2.91, 2 Ag at 2.94, 4 Ag at 2.96, 1 Ag at 2.98", "off_its_site_Å": 0.09, "Bader_charge": 0.55}, "Pt": {"neighbours_Å": "2 Ag at 2.89, 4 Ag at 2.90, 5 Ag at 2.91", "off_its_site_Å": 0.04, "Bader_charge": -0.59}}}, {"distance_Å": 4.14, "binding_energy_eV": {"r²SCAN": -0.04, "PBEsol": -0.026, "RPBE": -0.039}, "of_which_the_corrections_eV": {"for_images": -0.002, "to_the_densest_mesh": -0.042}, "r²SCAN": {"their_sites'_distance_Å": 4.11, "shared_neighbours": 4, "change_in_relaxation_volume_Å³": 0.5, "host's_largest_move_Å": 0.04, "In": {"neighbours_Å": "4 Ag at 2.92, 4 Ag at 2.93, 4 Ag at 2.94", "off_its_site_Å": 0.01, "Bader_charge": 0.48}, "Pt": {"neighbours_Å": "4 Ag at 2.88, 8 Ag at 2.89", "off_its_site_Å": 0.02, "Bader_charge": -0.52}}}, {"distance_Å": 5.03, "binding_energy_eV": {"r²SCAN": -0.01, "PBEsol": -0.001, "RPBE": -0.017}, "of_which_the_corrections_eV": {"for_images": -0.002, "to_the_densest_mesh": -0.031}, "r²SCAN": {"their_sites'_distance_Å": 5.03, "shared_neighbours": 2, "change_in_relaxation_volume_Å³": 0.4, "host's_largest_move_Å": 0.04, "In": {"neighbours_Å": "3 Ag at 2.92, 9 Ag at 2.93", "off_its_site_Å": 0.01, "Bader_charge": 0.47}, "Pt": {"neighbours_Å": "9 Ag at 2.88, 3 Ag at 2.89", "off_its_site_Å": 0.01, "Bader_charge": -0.52}}}], "greatest_binding_energy_of_these_eV": {"r²SCAN": 0.124, "PBEsol": 0.113, "RPBE": 0.106}, "the_methods'_agreement": {"the_closest_form": "attracts in r²SCAN, PBEsol and RPBE", "each_method's_lowest_form": "attracts in r²SCAN, PBEsol and RPBE", "methods_that_prefer_another_form_than_r²SCAN's_by_over_0.02_eV": "none"}, "pairing_constant": {"about": "The number of pairs over the product of the lone guests' numbers, all three counted per host atom, in a dilute solution at equilibrium. It's summed over the listed forms that bind, each by its number of orientations, and has no vibrational or magnetic entropy, so it's good only to an order of magnitude at best. It's less sure where a lone guest rattles on its site, as F does in Cu, whose 24 orientations could as well count as one. The guests may not move fast enough to reach it.", "log10_at_100_°C": {"r²SCAN": 2.8, "PBEsol": 2.6, "RPBE": 2.5}, "log10_at_400_°C": {"r²SCAN": 2.0, "PBEsol": 1.9, "RPBE": 1.9}}, "atoms_near_r²SCAN's_lowest_pair_Å": "In 0.00 0.00 0.00; Pt 1.97 -1.97 0.00; Ag 4.04 0.05 0.00; Ag -0.05 -4.04 0.00; Ag 1.99 -4.03 2.04; Ag 4.03 -1.99 2.04; Ag 1.99 -4.03 -2.04; Ag 4.03 -1.99 -2.04; Ag 2.02 0.06 2.09; Ag -0.06 -2.02 2.09; Ag 2.02 0.06 -2.09; Ag -0.06 -2.02 -2.09; Ag 4.02 -4.02 0.00; Ag 2.01 2.14 0.00; Ag -2.14 -2.01 0.00; Ag -2.12 0.05 2.06; Ag -0.05 2.12 2.06; Ag -2.12 0.05 -2.06; Ag -0.05 2.12 -2.06; Ag -2.11 2.11 0.00", "doubts": ["Some of these results are doubtful; see the notes after them."], "notes_on_the_results": {"doubts": ["At 4.14 and 5.03 Å, the correction to the densest mesh is over half the size of r²SCAN's binding energy, and a denser one could change it again. The methods share that correction, so their agreement doesn't test it."]}, "run_times": ["a reference's energy against its size, by r²SCAN in VASP (1 atoms): 151 s on 32 vCPUs (AMD EPYC).", "a reference's energy against its size, by PBEsol in VASP (1 atoms): 57 s on 32 vCPUs (AMD EPYC).", "a reference's energy against its size, by RPBE in VASP (1 atoms): 54 s on 32 vCPUs (AMD EPYC).", "a relaxation by r²SCAN at the quick settings, in VASP, 6 runs (108 atoms): 757 to 2,343 s each on 32 vCPUs (AMD EPYC, Intel Xeon).", "the strained host, for its stiffness, by r²SCAN in VASP, 6 runs (1 atoms): 492 to 658 s each on 32 vCPUs (AMD EPYC).", "tests of the perfect cell for a distortion and a moment, by r²SCAN in VASP (108 atoms): 5,151 s on 32 vCPUs (Intel Xeon).", "a single point by r²SCAN at the final settings, and on a denser mesh with its density held, in VASP, 6 runs (108 atoms): 1,930 to 12,754 s each on 32 vCPUs (AMD EPYC, Intel Xeon).", "a search with the learned potential PET-MAD, 3 runs: 39 to 55 s each on 8 vCPUs (AMD EPYC, Intel Xeon).", "a single point by PBEsol at the final settings, in VASP, 6 runs (108 atoms): 362 to 2,482 s each on 32 vCPUs (AMD EPYC).", "a single point by RPBE at the final settings, in VASP, 6 runs (108 atoms): 410 to 2,907 s each on 32 vCPUs (AMD EPYC)."]}